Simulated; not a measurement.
{"formula": "SrIrP", "space_group": "P2_13", "property": "Seebeck coefficient against doping and temperature", "of": {"carriers": "holes"}, "method": {"name": "Boltzmann equation at a constant relaxation time, on HSE06's bands with spin–orbit coupling, as our own script fitted them to its levels and r²SCAN's", "program": "The DFT code and BoltzTraP2 26.3.1", "known_error": "In our tests on five undoped semimetals at 300 K, it had the wrong sign in two, and missed the measured coefficients by 8 to 79 μV/K, while it gave another, Fe₂VAl, a false gap of about 1 eV. In later tests with the DFT code on ScAs and WSi₂, whose bands overlap by over 1 eV, it had the right signs, and missed their small coefficients by up to 7 μV/K. Our only test on a doped crystal whose bands overlap by over 0.1 eV in r²SCAN was Cu₃SbSe₄, which is really a semiconductor, and there it missed measured coefficients by up to 370 μV/K."}, "notes": ["Each mass is that of one parabolic band with as many holes and the same conductivity or Seebeck coefficient. Those are of the holes alone, and count the undoped crystal's own among them.", "While one sign of carrier conducts, the coefficient depends on how the relaxation time changes with energy, and not on its length. The second set of values has scattering in proportion to the density of states, which in doped crystals missed measurements by more, nearly always falling short, and sometimes had the wrong sign. Among undoped semimetals it had the measured sign in CoSi, NbP, NbAs, TaAs and ScAs, but on r²SCAN's bands not in Fe₂VAl.", "Doping only moves the Fermi level in the static crystal's bands, which is crude at 10²¹ per cm³. Phonon drag and polarons are left out, and whether the crystal can be so doped or so heated isn't calculated."], "caution": "Some of these results are doubtful; see the notes after them.", "structure": {"cell": {"a": 6.341}, "sites": [["Sr", "4a", 0.1211, 0.1211, 0.1211], ["Ir", "4a", 0.4082, 0.4082, 0.4082], ["P", "4a", 0.84, 0.84, 0.84]], "relaxed_in": "r²SCAN", "starting_structure": "a calculated one from the Materials Project"}, "values": {"net_doping_per_cm3": [1e+18, 1e+19, 1e+20, 1e+21], "seebeck_coefficient_microvolt_per_K": {"300 K": [4, 4, 4, 5], "600 K": [8, 8, 8, 10], "900 K": [11, 11, 12, 14]}, "seebeck_coefficient_with_scattering_by_density_of_states_microvolt_per_K": {"300 K": [-6, -6, -6, -6], "600 K": [-13, -13, -13, -12], "900 K": [-19, -19, -19, -18]}, "conductivity_over_relaxation_time_1e18_per_ohm_m_s": {"300 K": [140, 140, 140, 150], "600 K": [140, 140, 140, 150], "900 K": [140, 140, 140, 150]}, "undoped_seebeck_coefficient_microvolt_per_K": {"300 K": 4, "600 K": 8, "900 K": 11}, "undoped_seebeck_coefficient_with_scattering_by_density_of_states_microvolt_per_K": {"300 K": -6, "600 K": -13, "900 K": -19}, "undoped_conductivity_over_relaxation_time_1e18_per_ohm_m_s": {"300 K": 140, "600 K": 140, "900 K": 140}, "undoped_carriers_of_each_sign_per_cm3": {"300 K": 1.3e+21, "600 K": 1.3e+21, "900 K": 1.3e+21}, "fermi_level_below_the_valence_band_top_eV": {"300 K": [0.55, 0.55, 0.56, 0.66], "600 K": [0.55, 0.55, 0.56, 0.65], "900 K": [0.54, 0.54, 0.55, 0.65]}, "conductivity_mass_in_electron_masses": {"300 K": [0.47, 0.47, 0.47, 0.51], "600 K": [0.47, 0.48, 0.48, 0.52], "900 K": [0.49, 0.49, 0.49, 0.54]}, "seebeck_mass_in_electron_masses": {"300 K": [0.94, 0.94, 0.95, 0.98], "600 K": [0.94, 0.94, 0.94, 0.96], "900 K": [0.93, 0.93, 0.93, 0.94]}, "highest_power_factor_over_relaxation_time_1e10_W_per_m_K2_s": {"300 K": 0.4, "600 K": 1.3, "900 K": 2.7}, "doping_at_that_power_factor_per_cm3": {"300 K": 8e+20, "600 K": 1e+21, "900 K": 1e+21}, "seebeck_coefficient_at_that_power_factor_microvolt_per_K": {"300 K": 5, "600 K": 10, "900 K": 14}, "overlap_of_these_bands_eV": 0.91}, "ground_state": {"method": "r²SCAN", "program": "dft", "energy_above_hull_meV_per_atom": 0, "magnetic_order": "none"}, "notes_on_the_results": {"notes": ["The bands are r²SCAN's, corrected by a fit to HSE06's own levels at 46 k-points. Near the edges the fit misses a point that is left out of it by about 8 meV, on average.", "The bands have an overlap of 0.91 eV, against an overlap of 0.85 eV in r²SCAN with spin–orbit coupling. A narrow gap or an overlap can change much with the method, and these results with it.", "Within 0.3 eV of their top, the valence bands have maxima at R (one valley). Valleys with a barrier of under 15 meV between them count as one.", "BoltzTraP2 interpolated the bands from 631 k-points that symmetry leaves distinct, and misses further points in and around the overlap by about 4 meV.", "If the real crystal has a gap, even HSE06 may leave it too narrow or closed, since the structure was relaxed without one, which can move the bonds that set it.", "The undoped crystal's own electrons and holes change the coefficient by 10 μV/K or more up to 10²¹ per cm³ at 300 K, up to 10²¹ at 600 K and up to 10²¹ at 900 K, and the second set's often at heavier doping and lower temperature too. Those values hang on the overlap, and on giving electrons and holes the same relaxation time.", "The undoped values hang on the overlap, and the coefficient above all on the assumption that electrons and holes have the same relaxation time. At 300, 600 and 900 K the two sets disagree even in its sign, so the bands alone don't settle it.", "The highest power factor is sought among the dopings of 10¹⁷ to 10²¹ per cm³ that give the coefficient the carriers' own sign, and leave the Fermi level within 0.5 eV of the overlap. At 600 and 900 K it is still rising at one of those limits. At 300, 600 and 900 K its coefficient is under 100 μV/K in size, so the carriers' own conduction of heat would leave a poor thermoelectric."]}, "run_times": {"this_property": ["r²SCAN+SOC single point with band energies, 14 runs (12 atoms, 250 k-points): from 21 s (bands at 22 k-points) to 60 s (bands at 79 k-points) on 16 vCPUs (AMD EPYC), summing to 12 min.", "Gaussian-process model of a hybrid's correction to the bands, 4 runs: 1 to 2 s each on 4 vCPUs (Intel Xeon), summing to 7 s.", "HSE06+SOC single point with band energies, 4 runs (12 atoms, 3×3×3 k-mesh, light settings): from 7.5 min (bands at 9 k-points) to 9.3 min (bands at 12 k-points) on 16 vCPUs (AMD EPYC), summing to 34 min.", "BoltzTraP2, band interpolation and Boltzmann transport (12 atoms, 20 bands, 631 irreducible k-points): 21 s on 4 vCPUs (Intel Xeon).", "BoltzTraP2, band interpolation and search for valleys (12 atoms, 20 bands, 631 irreducible k-points): 15 s on 4 vCPUs (Intel Xeon).", "Together these used 12 vCPU-hours."]}}